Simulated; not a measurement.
{"formula": "Sr2Pt4Si3Sb", "space_group": "P-4m2", "property": "plasma frequency and Fermi velocity", "method": {"name": "r²SCAN", "program": "The DFT code and BoltzTraP2 26.3.1", "known_error": "In our tests on 28 metals, its plasma frequencies missed the measured ones by 13% in the median and were mostly too high, most of all in the magnets Fe and FeSn, at 1.7 and 2.6 times the measured."}, "notes": ["BoltzTraP2 interpolated the bands from 660 irreducible k-points. The sums over the Fermi surface are at 300 K, without spin–orbit coupling. The plasma frequency is Drude's, unscreened. All electrons are taken to have one mean free path λ, which isn't calculated. Correlations that make electrons heavier are left out."], "structure": {"cell": {"a": 4.418, "c": 10.017}, "sites": [["Sr", "2g", 0, 0.5, 0.2456], ["Pt", "1a", 0, 0, 0], ["Pt", "1b", 0.5, 0.5, 0], ["Pt", "2g", 0, 0.5, 0.6406], ["Si", "1c", 0.5, 0.5, 0.5], ["Si", "2g", 0, 0.5, 0.8836], ["Sb", "1d", 0, 0, 0.5]], "relaxed_in": "r²SCAN", "starting_structure": "a calculated one from the Alexandria database"}, "values": {"plasma_frequency_eV": 4.64, "rms_fermi_velocity_1e5_m_per_s": 6.23, "resistivity_times_mean_free_path_1e-16_ohm_m2": 14.8, "lowest_plasma_frequency_eV": 2.41, "highest_plasma_frequency_eV": 5.42, "resistivity_times_mean_free_path_along_best_axis_1e-16_ohm_m2": 10.7, "resistivity_times_mean_free_path_along_worst_axis_1e-16_ohm_m2": 67.2}, "ground_state": {"method": "r²SCAN", "program": "dft", "energy_above_hull_meV_per_atom": 79, "magnetic_order": "none"}, "notes_on_the_results": {"notes": ["The plasma frequency is 5.42 eV in the ab plane and 2.41 along c, with a root mean square of 4.64. On their own k-mesh, these sums have 0.41 states per eV and atom at the Fermi level.", "The resistivity times λ is 10.7 × 10⁻¹⁶ Ω m² in the ab plane and 67.2 along c, with a harmonic mean of 14.8."]}, "run_times": {"this_property": ["r²SCAN single point with band energies (10 atoms, 256 k-points, bands at 50 k-points): 28 s on 4 vCPUs (AMD EPYC).", "r²SCAN single point with band energies, 6 runs (10 atoms, 256 k-points): from 17 s (bands at 115 k-points) to 33 s (bands at 320 k-points) on 16 vCPUs (AMD EPYC), summing to 2.5 min.", "BoltzTraP2, band interpolation and Boltzmann transport, 4 runs (10 atoms, 7 bands): from 6 s (50 irreducible k-points) to 11 s (270 irreducible k-points) on 4 vCPUs, summing to 36 s.", "Together these used 45 vCPU-minutes."]}}